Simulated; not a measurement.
{"formula": "La4Co3MnO12", "space_group": "P-1", "property": "band gap and magnetic moments under pressure", "method": {"name": "r²SCAN+U (U = 2.3 eV on Co and 1.7 eV on Mn), from cells of slightly less and more volume with the shape and atoms relaxed, at 0 K", "program": "dft", "known_error": "In our tests of r²SCAN on nine mostly stiff crystals without moments, the gap's dE/d ln V was on average 1.0 eV from the measured one and its dE/dP 7 meV per GPa, though a soft crystal's error per GPa can be many times that, and those tests say nothing of a magnet's slopes."}, "notes": ["The remaining notes are on the crystal's structure and ground state.", "In our tests on oxides, the gap in r²SCAN with a U missed measured ones by 0.5 eV on average, and was about as often too wide as too narrow.", "r²SCAN+U can choose the wrong magnetic order, or give one to a crystal that really has none."], "caution": "Some of these results are doubtful; see the notes after them.", "values": {"gap_slope_with_pressure_meV_per_GPa": -2.2, "gap_slope_with_log_volume_eV": 0.36, "least_direct_gap_slope_with_log_volume_eV": null, "log_moment_slope_with_log_volume": 0.4, "hydrostatic_bulk_modulus_GPa": 161}, "structure": {"cell": {"a": 5.512, "b": 5.493, "c": 7.739, "alpha": 89.95, "beta": 89.69, "gamma": 89.82}, "sites": [["La", "2i", 0.0053, 0.5258, 0.7526], ["La", "2i", 0.4949, 0.0248, 0.7513], ["Co", "1a", 0, 0, 0], ["Co", "1b", 0, 0, 0.5], ["Co", "1e", 0.5, 0.5, 0], ["Mn", "1h", 0.5, 0.5, 0.5], ["O", "2i", 0.0665, 0.006, 0.243], ["O", "2i", 0.2211, 0.2664, 0.9644], ["O", "2i", 0.2322, 0.2861, 0.5357], ["O", "2i", 0.2644, 0.7778, 0.9646], ["O", "2i", 0.2884, 0.7705, 0.5374], ["O", "2i", 0.4322, 0.5093, 0.2581]], "relaxed_in": "r²SCAN+U (U = 2.3 eV on Co and 1.7 eV on Mn)", "starting_structure": "a guess, made by putting other elements into another crystal's structure, and relaxing or resizing it with learned potentials"}, "ground_state": {"method": "r²SCAN+U", "program": "dft", "energy_above_hull_meV_per_atom": 3, "band_gap_eV": 0.47, "magnetic_order": "ferromagnetic"}, "notes_on_the_results": {"notes": ["With 2% less and more volume (steps of 0.02 in ln V), and the shape and atoms relaxed, in the same magnetic order, the pressure changes by +3.37 and −3.07 GPa, which is a bulk modulus of 161 GPa. Each 1% of volume changes a by 0.22%, b by 0.42% and c by 0.36%, and the angles too.", "The r²SCAN+U gap changes by −8 meV when squeezed and by +6 meV when stretched, so dE/d ln V is 0.36 eV and dE/dP is −2.2 meV per GPa.", "The least direct gap is given no slope, since the cell folds the bands of a smaller one.", "The integral of the spin density's size, which is 0.56 μB per atom, changes by −0.77% when squeezed and by +0.83% when stretched, so d ln m/d ln V is 0.40. The net moment doesn't change.", "A slope of under 1 eV in the volume is within the method's error, so even its sign is unsure."]}, "run_times": {"this_property": ["r²SCAN+U relaxation in a fixed cell, 11 runs (20 atoms, 168 k-points, spin-polarised): from 51 s (2 steps) to 3.8 min (5 steps) on 16 vCPUs, summing to 24 min.", "r²SCAN+U single point with band energies, 3 runs (20 atoms, 168 k-points, spin-polarised): from 34 s to 50 s (both of those: bands at 98 k-points) on 16 vCPUs (AMD EPYC), summing to 2.0 min.", "Together these used 6.9 vCPU-hours."]}}